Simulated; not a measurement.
{"formula": "K2AgCl4", "space_group": "P4/mmm", "property": "refractive index and optical absorption", "method": {"name": "r²SCAN+rVV10 by independent particles, moved to HSE06's gap, without excitons, local fields, phonons or spin–orbit coupling", "program": "dft", "known_error": "We have no test on magnets, and in our tests on 54 other crystals with direct gaps over 1.2 eV, it missed the refractive index measured below the gap by 3% on average."}, "notes": ["The onsets share the error of HSE06's gap. We have no test on such magnets, and in our tests on 44 magnetic insulators of 3d metals HSE06 missed the measured gap by 0.7 eV on average.", "The remaining notes are on the crystal's structure and ground state.", "Without a U, the gap in r²SCAN+rVV10 of a compound with moments on an open d shell can be several times too narrow.", "r²SCAN+rVV10 can choose the wrong magnetic order, or give one to a crystal that really has none."], "caution": "Some of these results are doubtful; see the notes after them.", "values": {"refractive_index_at_long_wavelengths": 1.97, "electronic_permittivity": 3.86, "refractive_index_at_589_nm": 1.23, "refractive_index_at_589_nm_by_polarisation": {"across c": 1.01, "along c": 1.58}, "birefringence_at_long_wavelengths": 0.538, "birefringence_at_589_nm": 0.569, "abbe_number": null, "onset_of_direct_absorption_at_1_per_μm_eV": 1.69, "onset_above_band_gap_eV": 0.04, "onset_of_direct_absorption_at_10_per_μm_eV": 1.69, "direct_absorption_at_589_nm_per_μm": 0, "efficiency_of_an_ideal_solar_cell_0.5_μm_thick_by_direct_absorption_percent": 13.5}, "structure": {"cell": {"a": 7.179, "c": 3.942}, "sites": [["K", "2e", 0, 0.5, 0.5], ["Ag", "1a", 0, 0, 0], ["Cl", "4j", 0.2397, 0.2397, 0]], "relaxed_in": "r²SCAN+rVV10", "starting_structure": "a calculated one, made by putting other elements into a structure from the Materials Project or the Crystallography Open Database and relaxing it with the learned potential PET-OMat"}, "ground_state": {"method": "r²SCAN+rVV10", "program": "dft", "energy_above_hull_meV_per_atom": 33, "magnetic_order": "antiferromagnetic"}, "notes_on_the_results": {"notes": ["Every transition is moved up by 0.99 eV, which makes the least direct gap 1.69 eV, as in HSE06. The band gap in HSE06 is 1.65 eV, and without phonons nothing is absorbed between the two.", "The transition across r²SCAN+rVV10's least direct gap is forbidden or nearly so: its Kane energy 2|p|²/m is under 0.01 eV. The first transition at that point whose mean Kane energy is 1 eV or more lies 2.55 eV higher. But absorption is strong just above that gap, so the transition across the least direct gap doesn't describe the edge.", "Up to 9 eV, the mean ε₂, smoothed by 0.1 eV, has 5 peaks, of which the lowest in energy and the most prominent are 4.1 at 3.2 eV, 4.0 at 4.4 eV, 1.8 at 7.4 eV and 1.9 at 8.6 eV.", "The mean index rises by 1.2325 from 656 to 486 nm, for an Abbe number of 0.2, which doesn't count, since the crystal absorbs at or near those wavelengths.", "Sunlight (AM1.5G) offers 24.1 mA/cm² above the band gap of 1.65 eV, of which a film 500 nm thick on a mirror, with no reflection at its front, absorbs 11.0. With only the radiative loss of a perfect absorber with that gap, a film's efficiency would be 13.5%. That is as uncertain as the absorption near the edge.", "The shift exceeds the gap that it corrects, so the strength of the absorption near the edge is uncertain. Where that absorption is strong, the index is uncertain too, even at long wavelengths. In a magnet one shift for all transitions is crude, and those within an ion's own shell, which colour many such crystals, are missing."]}, "run_times": {"this_property": ["HSE06 single point with band energies (14 atoms, 3×3×3 k-mesh, bands at 8 k-points, spin-polarised): 29 s on 16 vCPUs (AMD EPYC).", "r²SCAN+rVV10 single point with independent-particle optics (14 atoms, 96 k-points, 48-point k-mesh for the optics, 137 bands, k·p interpolation between the k-points, spin-polarised): 31 s on 16 vCPUs (AMD EPYC).", "r²SCAN+rVV10 single point with independent-particle optics (14 atoms, 96 k-points, 1 k-point for the optics, 23 empty bands, spin-polarised): 20 s on 16 vCPUs (AMD EPYC).", "Together these used 21 vCPU-minutes."]}}